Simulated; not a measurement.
{"formula": "FeCo5Ni12", "space_group": "Cmmm", "property": "electric field gradients and quadrupole couplings", "method": {"name": "r²SCAN", "program": "our DFT code", "known_error": "In our tests on 74 crystals, none a known magnet or with a U, 83 quadrupole couplings lay typically 10% from the measured ones, but small ones can be far off, and in four salts with nearly degenerate d orbitals Fe's Mössbauer splittings were mostly 1.6 to 3 times too large."}, "notes": ["The gradients are for atoms at rest. Vzz is the tensor's principal value of largest size. A coupling is the size of eQVzz/h, for the isotope's tabulated quadrupole moment Q (Stone, IAEA, INDC(NDS)-0833, 2021). A site's number counts its element's sites in the structure's order.", "The gradient at Ni1, Ni2, Ni3 and Ni4 is less sure than the known error says. In our repeats of gradients over 0.3 × 10²¹ V/m² that passed our other checks, our DFT code's and VASP's sizes differed by over a quarter at 17 of 48 sites of Ni and 12 of 44 of Ir, against 4% of all others.", "The gradients are those of the magnetic state, whose order, uneven filling of the orbitals or slight distortion can give a site a gradient or an asymmetry that the structure's symmetry forbids. Where it makes a site's atoms differ, the largest is given. An NQR line leaves out the hyperfine field of that order, which would split it.", "The remaining notes are on the crystal's structure and ground state.", "r²SCAN puts the magnetic metals Cr, Fe and Co too low in energy beside many of their compounds, so one that has been made can seem unstable, most of all where that element is among its competing phases.", "r²SCAN can give a metal moments that are too large, or that the real one lacks, and can choose the wrong order."], "caution": "Some of these results are doubtful; see the notes after them.", "structure": {"cell": {"a": 10.448, "b": 10.566, "c": 3.464}, "sites": [["Fe", "2a", 0, 0, 0], ["Co", "2c", 0.5, 0, 0.5], ["Co", "4g", 0.3338, 0, 0], ["Co", "4h", 0.1706, 0, 0.5], ["Ni", "4i", 0, 0.3337, 0], ["Ni", "4j", 0, 0.1661, 0.5], ["Ni", "8p", 0.1672, 0.1663, 0], ["Ni", "8q", 0.1661, 0.3334, 0.5]], "relaxed_in": "r²SCAN", "starting_structure": "a calculated one from the Alexandria database"}, "values": {"sites": {"Fe": {"Vzz_1e21_V_per_m2": 0.97, "asymmetry": 0.31}, "Co1": {"Vzz_1e21_V_per_m2": -1.11, "asymmetry": 0.25, "Vzz_axis": "along b", "isotope": "59Co", "quadrupole_coupling_size_MHz": 11.3, "highest_NQR_line_MHz": 2.4}, "Co2": {"Vzz_1e21_V_per_m2": 0.81, "asymmetry": 0.22, "Vzz_axis": "along c", "isotope": "59Co", "quadrupole_coupling_size_MHz": 8.22, "highest_NQR_line_MHz": 1.75}, "Co3": {"Vzz_1e21_V_per_m2": -1.45, "asymmetry": 0.5, "Vzz_axis": "along b", "isotope": "59Co", "quadrupole_coupling_size_MHz": 14.7, "highest_NQR_line_MHz": 3.07}, "Ni1": {"Vzz_1e21_V_per_m2": -0.58, "asymmetry": 0.71, "isotope": "61Ni", "quadrupole_coupling_size_MHz": 2.27, "highest_NQR_line_MHz": 1.23}, "Ni2": {"Vzz_1e21_V_per_m2": 0.33, "asymmetry": 0.51, "isotope": "61Ni", "quadrupole_coupling_size_MHz": 1.29, "highest_NQR_line_MHz": 0.673}, "Ni3": {"Vzz_1e21_V_per_m2": -0.41, "asymmetry": 0.18, "isotope": "61Ni", "quadrupole_coupling_size_MHz": 1.59, "highest_NQR_line_MHz": 0.8}, "Ni4": {"Vzz_1e21_V_per_m2": 0.49, "asymmetry": 0.84, "isotope": "61Ni", "quadrupole_coupling_size_MHz": 1.93, "highest_NQR_line_MHz": 1.07}}}, "ground_state": {"method": "r²SCAN", "program": "our DFT code", "energy_above_hull_meV_per_atom": 16, "magnetic_order": "ferromagnetic"}, "notes_on_the_results": {"notes": ["At Co2, a coarser mesh of k-points changes the gradient by 11%.", "By Löwdin's projections, Co1's d orbitals hold 7.73 electrons, and dxy + dx²−y² − (dxz + dyz)/2 − dz² is −0.03, with z along the axis of Vzz; Co2's d orbitals hold 7.72 electrons, and dxy + dx²−y² − (dxz + dyz)/2 − dz² is +0.03, with z along the axis of Vzz; Co3's d orbitals hold 7.75 electrons, and dxy + dx²−y² − (dxz + dyz)/2 − dz² is −0.04, with z along the axis of Vzz. These counts move charge from anions to cations, so they compare only between sites with like neighbours, and to about 0.03 electron. A positive imbalance makes Vzz more positive, but uneven p orbitals, which aren't counted, often outweigh it.", "At Fe, Ni1, Ni2, Ni3 and Ni4, a coarser mesh of k-points may change the gradient by up to a quarter, or by 0.04 × 10²¹ V/m² where it is small.", "Where the asymmetry is near 1, Vzz's sign and axis say little."]}, "run_times": {"this_property": ["Our DFT code, r²SCAN single point with electric field gradients, 2 runs (18 atoms, spin-polarised): 1.7 min (448 k-points) and 7.0 min (1,000 k-points) on 16 vCPUs (Intel Xeon).", "Our DFT code, r²SCAN single point (18 atoms, 1,200 k-points, spin-polarised): 5.7 min on 16 vCPUs (Intel Xeon).", "Together these used 3.8 vCPU-hours."]}}